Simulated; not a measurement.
{"formula": "Ag2AuSb", "space_group": "P4/mmm", "property": "plasma frequency and Fermi velocity", "method": {"name": "r²SCAN", "program": "The DFT code and BoltzTraP2 26.3.1", "known_error": "In our tests on 28 metals, its plasma frequencies missed the measured ones by 13% in the median and were mostly too high, most of all in the magnets Fe and FeSn, at 1.7 and 2.6 times the measured."}, "notes": ["BoltzTraP2 interpolated the bands from 612 irreducible k-points. The sums over the Fermi surface are at 300 K, without spin–orbit coupling. The plasma frequency is Drude's, unscreened. All electrons are taken to have one mean free path λ, which isn't calculated. Correlations that make electrons heavier are left out."], "structure": {"cell": {"a": 4.209, "c": 4.361}, "sites": [["Ag", "2e", 0, 0.5, 0.5], ["Au", "1a", 0, 0, 0], ["Sb", "1c", 0.5, 0.5, 0]], "relaxed_in": "r²SCAN", "starting_structure": "a calculated one from the Alexandria database"}, "values": {"plasma_frequency_eV": 7.49, "rms_fermi_velocity_1e5_m_per_s": 11.9, "resistivity_times_mean_free_path_1e-16_ohm_m2": 10.7, "lowest_plasma_frequency_eV": 6.91, "highest_plasma_frequency_eV": 7.77, "resistivity_times_mean_free_path_along_best_axis_1e-16_ohm_m2": 10.2, "resistivity_times_mean_free_path_along_worst_axis_1e-16_ohm_m2": 11.9}, "ground_state": {"method": "r²SCAN", "program": "dft", "energy_above_hull_meV_per_atom": 94, "magnetic_order": "none"}, "notes_on_the_results": {"notes": ["The plasma frequency is 7.77 eV in the ab plane and 6.91 along c, with a root mean square of 7.49. On their own k-mesh, these sums have 0.29 states per eV and atom at the Fermi level.", "The resistivity times λ is 10.2 × 10⁻¹⁶ Ω m² in the ab plane and 11.9 along c, with a harmonic mean of 10.7."]}, "run_times": {"this_property": ["r²SCAN single point with band energies, 5 runs (4 atoms, 588 k-points): from 8 s (bands at 100 k-points) to 21 s (bands at 320 k-points) on 4 vCPUs, summing to 66 s.", "BoltzTraP2, band interpolation and Boltzmann transport, 3 runs (4 atoms, 4 bands): from 7 s (250 irreducible k-points) to 9 s (612 irreducible k-points) on 4 vCPUs (AMD EPYC), summing to 24 s.", "Together these used 6.0 vCPU-minutes."]}}